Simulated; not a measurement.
{"formula": "MoC3OS2Cl7", "space_group": "Pc", "property": "relaxed structure and formation energy", "method": {"name": "r²SCAN+U+rVV10 (U = 2.7 eV on Mo)", "program": "dft", "known_error": "On crystals of molecules or chains in our tests, it missed measured formation enthalpies by 0.07 eV per atom and volumes by 3% on average. Its competing phases and elements may have used any of our builds. Put on one zero, their energies agreed within 0.13 meV per atom in nine of ten, but about one magnetic run in fifty ended in another state."}, "notes": ["A learned potential took the relaxation's first steps, and DFT finished it. No distortion of lower symmetry was looked for, except any that an order of spins or orbitals brings, so the crystal may be unstable against one.", "The hull is built from a list of measured and predicted phases of these elements, in the same method. Most of those were relaxed by a learned potential and then loosely by DFT, which in a few left the potential's cell as it was.", "The energies of the metals with a U, and of O₂, F₂ and Cl₂, each have a shift that is fitted to measured formation enthalpies.", "A label such as C1 counts that element's sites, in the structure's order.", "Our list of phases has no other structure of this formula, so none was compared.", "r²SCAN+U+rVV10 can choose the wrong magnetic order, or give one to a crystal that really has none.", "A U can give moments to a compound with one d electron that really has none, as it does the metal SrVO₃, and VO₂, whose ions really pair."], "caution": "Some of these results are doubtful; see the notes after them.", "structure": {"cell": {"a": 8.227, "b": 9.825, "c": 8.111, "beta": 108.6}, "sites": [["Mo", "2a", 0, 0.2311, 0], ["C", "2a", 0.3794, 0.3147, 0.6447], ["C", "2a", 0.5205, 0.3414, 0.5901], ["C", "2a", 0.5885, 0.2274, 0.5338], ["O", "2a", 0.976, 0.3606, 0.8649], ["S", "2a", 0.3149, 0.1504, 0.642], ["S", "2a", 0.498, 0.074, 0.5475], ["Cl", "2a", 0.0367, 0.3264, 0.2758], ["Cl", "2a", 0.2655, 0.4343, 0.7068], ["Cl", "2a", 0.3021, 0.1911, 0.1035], ["Cl", "2a", 0.6033, 0.4997, 0.5924], ["Cl", "2a", 0.7162, 0.1851, 0.9919], ["Cl", "2a", 0.7496, 0.2327, 0.4495], ["Cl", "2a", 0.9839, 0.0349, 0.8289]], "relaxed_in": "r²SCAN+U+rVV10 (U = 2.7 eV on Mo)", "before_relaxation": {"source": "a measured one from the Crystallography Open Database", "space_group": "Pc", "cell": {"a": 8.162, "b": 10.053, "c": 8.448, "beta": 109.13}, "sites": [["Mo", "2a", 0, 0.2319, 0], ["C", "2a", 0.3753, 0.3113, 0.6343], ["C", "2a", 0.5163, 0.3366, 0.5807], ["C", "2a", 0.5821, 0.227, 0.5277], ["O", "2a", 0.9821, 0.3585, 0.8744], ["S", "2a", 0.3131, 0.148, 0.6312], ["S", "2a", 0.4956, 0.076, 0.539], ["Cl", "2a", 0.0353, 0.3231, 0.2641], ["Cl", "2a", 0.2603, 0.4242, 0.6972], ["Cl", "2a", 0.3013, 0.1886, 0.1027], ["Cl", "2a", 0.5965, 0.4931, 0.5827], ["Cl", "2a", 0.7129, 0.1891, 0.9838], ["Cl", "2a", 0.7466, 0.2332, 0.4443], ["Cl", "2a", 0.9819, 0.0447, 0.8288]]}}, "values": {"formation_energy_eV_per_atom": -0.507, "energy_above_hull_meV_per_atom": 121, "band_gap_eV": 2.13, "gap_is_direct": false, "least_direct_gap_eV": 2.16, "density_g_per_cm3": 2.46, "volume_Å3_per_atom": 22.19, "magnetic_order": "ferromagnetic", "kind_of_order_is_decided_in_this_method": false, "net_moment_μB_per_formula_unit": 1.0, "dimensions_of_bonding": 0, "is_polar": true, "nearest_neighbours_Å": {"C–C": 1.39, "Mo–O": 1.65, "C–Cl": 1.68, "C–S": 1.7, "Mo–Cl": 2.35}, "neighbours": {"Mo": "1 O at 1.65 Å and 4 Cl (2 at 2.35, 1 at 2.36 and 1 at 2.39 Å) [MoOCl₄ square pyramid]", "C1 and C3": "1 C at 1.39 Å, 1 Cl at 1.68 Å and 1 S at 1.70 Å", "C2": "2 C at 1.39 Å (115° apart) and 1 Cl at 1.70 Å", "O": "1 Mo at 1.65 Å", "S1 and S2": "1 C at 1.70 Å and 1 S at 2.04 Å (C–S–S 95°)", "Cl1, Cl3, Cl5 and Cl7": "1 Mo at 2.35 to 2.39 Å", "Cl2, Cl4 and Cl6": "1 C at 1.68 to 1.70 Å"}, "lowest_mixture_of_other_formulas": [{"formula": "MoCl3", "space_group": "C2/m", "share_of_atoms": 0.286, "formation_energy_eV_per_atom": -1.308, "structure_is_from": "the Materials Project"}, {"formula": "S2Cl2", "space_group": "Fdd2", "share_of_atoms": 0.286, "formation_energy_eV_per_atom": -0.213, "structure_is_from": "the Materials Project"}, {"formula": "C2Cl6", "space_group": "Pnma", "share_of_atoms": 0.191, "formation_energy_eV_per_atom": -0.217, "structure_is_from": "the Materials Project"}, {"formula": "C", "share_of_atoms": 0.131}, {"formula": "CO2", "space_group": "Pa-3", "share_of_atoms": 0.107, "formation_energy_eV_per_atom": -1.419, "structure_is_from": "the Materials Project"}], "energy_above_that_mixture_meV_per_atom": 121}, "measured": ["Measured at an unlisted temperature: a = 8.162 Å, b = 10.053 Å, c = 8.448 Å and β = 109.13° (Beck and Koch, Zeitschrift für anorganische und allgemeine Chemie 630, 394, 2004; COD 1535029). The relaxed volume is 5.1% smaller. In the measured cell, the relaxed fractional coordinates put every atom within 0.13 Å of its measured place. One C atom's nearest C in the measured crystal lies at 1.36 Å, and in the relaxed one those two lie 1.39 Å apart. Either the calculation or the measurement may be at fault, since published coordinates are often much less sure than the cell.", "Measured: volume 23.39 Å³/atom (diffraction)."], "notes_on_the_results": {"notes": ["The lowest orders that were compared lie within 1 meV per magnetic atom of each other, so in this method the crystal would order only below about 10 K, if at all, unless other pairs of spins couple more strongly.", "Its volume ends 5% smaller than in the measured structure from which it began. The calculation leaves out thermal and zero-point expansion.", "The strongest bonds, judged by their lengths, form separate C₃S₂Cl₃ and MoOCl₄ groups, and the shortest contact between those is O–Cl at 3.13 Å.", "The formation energy is relative to Mo's fitted energy, graphite, O₂'s fitted energy, orthorhombic S₈ and Cl₂'s fitted energy.", "The magnetic order is undecided, since the lowest states are too close to rank with confidence.", "Occupations of the d shells' natural orbitals, out of 1 for each spin, with U = 2.7 eV on Mo: Mo, majority 0.98, 0.44, 0.41, 0.40 × 2 and minority 0.40 × 2, 0.35, 0.34, 0.17.", "The electrons with a U may settle in several states, and this is the lowest that a search found in this cell.", "The band gap is indirect, from the zone-boundary point k = (0.5, 0.5, 0) to Γ. Both edges of the gap belong to the majority spin. The least direct gap within one spin lies at Γ. Here k is in the reciprocal axes of the conventional cell.", "The gap in r²SCAN+U+rVV10 may be too narrow, but a U on Mo or W can also open a gap in a crystal that is really a metal."]}, "run_times": {"relaxation_and_ground_state": ["The learned potential PET-MAD, first guess at the structure, which DFT may not use (28 atoms): 19 s on 4 vCPUs (AMD EPYC).", "r²SCAN+U+rVV10 single point, 16 runs (spin-polarised): from 7 s (28 atoms, 12 k-points, light settings) to 37 s (56 atoms, 6 k-points, light settings) on 16 vCPUs, summing to 4.3 min.", "r²SCAN+U+rVV10 single point, 3 runs (28 atoms, light settings): from 14 s (12 k-points) to 25 s (8 k-points, spin-polarised) on 4 vCPUs (AMD EPYC), summing to 61 s.", "r²SCAN+U+rVV10 search for the lowest filling of the orbitals, 2 runs (28 atoms, spin-polarised, light settings): 42 s (6 k-points) and 1.7 min (4 k-points) on 4 vCPUs (AMD EPYC).", "r²SCAN+U+rVV10 relaxation, 3 runs (28 atoms, spin-polarised): from 40 s to 49 s (both of those: 60 k-points, 2 steps) on 16 vCPUs (AMD EPYC), summing to 2.2 min.", "r²SCAN+U+rVV10 single point with band energies, 2 runs (28 atoms, 60 k-points, spin-polarised): 34 s (bands at 10 k-points) and 74 s (bands at 70 k-points) on 16 vCPUs (AMD EPYC).", "Together these used 2.5 vCPU-hours."]}}